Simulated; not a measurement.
{"formula": "BaCaSn", "space_group": "Pnma", "property": "core-level shift in X-ray photoemission", "of": {"line": "Sn 3d", "reference": "white tin, in space group 141"}, "method": {"name": "r²SCAN without spin–orbit coupling, with a core electron taken out of one atom in a supercell of 48 atoms, and the valence electrons relaxed (ΔSCF). Our own script subtracts the reference crystal's result", "program": "VASP 6.6.1, with our DFT code and pydefect 0.10.1 for a charged supercell's images", "known_error": "In our tests on 31 lines of mostly covalent crystals with a gap and no oxygen or halogen, it missed the measured shifts by 0.3 eV on average, usually too high, and by about 0.9 in diamond, AlN and ZnS, while in ionic oxides most shifts were about 1 eV too high."}, "notes": ["The hole leaves the supercell charged. The screening part includes a correction of +0.12 eV for its periodic images, with the electrons' permittivity of 13.7 to 15.0 that our DFT code gives in r²SCAN.", "Counted from the valence band's top, as the known error's measurements of such crystals are too, a shift tells as much of that top as of the atom's charge. Counted from the Fermi level, as most spectra are, the line would lie higher by up to that top's real distance from the conduction band. The top is r²SCAN's, whose error differs between kinds of state, so a small shift between two crystals with unlike tops may be the functional's.", "A positive shift is a higher binding energy than the reference's. The initial-state part is from the level's depth in the ground state, and the screening part is positive where the hole is screened less well than in the reference. Satellites, vibrations and surfaces are left out.", "The level's depth is from the crystal's own cell, and the screening part from two runs of the supercell with the same settings, with the hole and without. There the hole's atom is a species of its own, and the others may have softer PAW files.", "The reference was calculated at its measured structure."], "values": {"binding_energy_from_the_valence_band_top_eV": 483.66, "binding_energy_shift_eV": -1.24, "initial_state_part_eV": -1.59, "screening_part_eV": 0.35, "counted_from": "the valence band's top", "reference_counted_from": "the Fermi level"}, "structure": {"cell": {"a": 8.898, "b": 5.318, "c": 9.674}, "sites": [["Ba", "4c", 0.0207, 0.25, 0.1818], ["Ca", "4c", 0.1441, 0.25, 0.5728], ["Sn", "4c", 0.2768, 0.25, 0.8929]], "relaxed_in": "r²SCAN", "starting_structure": "a calculated one from the Materials Project"}, "ground_state": {"method": "r²SCAN", "program": "our DFT code", "energy_above_hull_meV_per_atom": 0, "magnetic_order": "none"}, "notes_on_the_results": {"notes": ["The remaining notes are on the crystal's structure and ground state.", "At its size, the gap in r²SCAN is typically 20 to 40% too narrow, by our tests, and can be under half the real one."]}, "run_times": {"this_property": ["Our DFT code, r²SCAN DFPT permittivity and Born charges with their ground state (12 atoms, 72 k-points, 360-point k-mesh for the density and further k-points of its own for the field's response): 6.5 min on 16 vCPUs (AMD EPYC).", "pydefect, image-charge correction: 1 s on 4 vCPUs (AMD EPYC).", "Its runs, timed or not, include those on its reference."]}}